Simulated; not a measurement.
{"material": "amorphous Si₉₃Sr₇ oxynitride with 90% N", "family": "silicate glasses and oxynitrides", "design": {"base": "Si", "second": "Sr", "second_percent": 7, "third": null, "third_percent": 0, "fourth": null, "fourth_percent": 0, "nitrogen": 90}, "nominal_atomic_percent": {"N": 51.39, "O": 5.71, "Si": 39.9, "Sr": 3.0}, "method": "One cell of this glass, which learned potentials quenched from the melt and DFT then relaxed. One cell's values scatter about the glass's. Springs kept the hot anions from pairing. So fast a quench leaves more disorder than a real glass has, and the composition may really crystallise or unmix. VASP then calculated the cells in r²SCAN+rVV10 at one k-point, without spin. A cell counts as relaxed if no force is over 0.15 eV/Å. A learned potential proposes how the ions follow a strain or a field, and directions in which it slides are pinned. That can leave one cell's modulus a fifth too high. The moduli are Voigt's averages, an upper bound. Neighbours are counted within 1.32 times the cation's usual distance to its three nearest anions, and their means are over the cations. The mean bond length averages each kind of bond's median. The formation energy is from the elements' crystals and molecules, whose runs had their own cutoff and k-meshes, with no correction. The electrons' responses are plain r²SCAN's. The spectrum is of independent electrons on a finer mesh, with the empty bands raised by HSE06's shift. Tauc's line is fitted where α is 30,000 to 200,000 per cm, and no gap is given where it ends well below the cells' lowest transitions. The index is at 633 nm, from ε∞ in a finite field, with that spectrum's dispersion.", "check_against_measurements": {"summary": "Against measurements on dense films and bulk glasses of oxides and oxynitrides, this method's mean error, and its root-mean-square error in a change, were: density 1% low and 5% (45 cases); Young's modulus 18% low and 21% (29 cases); index 1% high and 3% (34 cases); dielectric constant κ 3% low and 37% (76 cases); Tauc gap 13% low and 23% (31 cases, and 1 with no value). Over amorphous materials of all sorts, they were 1% high and 2% for 50 bond lengths, and 1% high and 13% for 53 coordination numbers. No formation energy or thermal conductivity was compared.", "properties": {"density": {"bar": "met", "least_change_taken_as_resolved": "12%"}, "Young's modulus": {"bar": "missed, with an error in a change of 21% (23% among films), against a bar of 11% and 64% for predicting no change", "least_change_taken_as_resolved": "26%"}, "refractive index": {"bar": "missed, with an error in a change of 4.1% among films, against a bar of 3.5% and 19% for predicting no change", "least_change_taken_as_resolved": "7%"}, "dielectric constant κ": {"bar": "missed, with an error in a change of 37% (45% among films), against a bar of 15% and 90% for predicting no change", "least_change_taken_as_resolved": "45%"}, "Tauc gap": {"bar": "missed, with an error in a change of 23%, against a bar of 9% and 39% for predicting no change", "least_change_taken_as_resolved": "26%"}, "mean bond length": {"bar": "missed, with an error in a change of 2.7% among films, against a bar of 2% and 22% for predicting no change", "least_change_taken_as_resolved": "4%"}, "mean coordination number": {"bar": "missed, with an error in a change of 13% (15% among films), against a bar of 10% and 69% for predicting no change", "least_change_taken_as_resolved": "17%"}}}, "atoms_in_the_cell": {"N": 50, "O": 6, "Si": 39, "Sr": 3}, "density_g_per_cm3": 3.197, "youngs_modulus_gpa": 235.551, "mean_coordination": 4.262, "mean_bond_length_angstrom": 1.864, "formation_energy_ev_per_atom": -1.329, "static_dielectric_constant": 8.601, "refractive_index": 1.982, "tauc_gap_ev": 5.006, "bulk_modulus_gpa": 154.364, "shear_modulus_gpa": 94.548, "electronic_dielectric_constant": 3.827, "hse06_gap_between_levels_at_gamma_ev": 4.571, "failures": [], "structure_from_the_learned_potential": {"cubic_cell_side_angstrom": 10.395, "positions_angstrom": {"N": [[0.167, 2.915, 3.064], [2.974, 8.522, 0.926], [7.318, 7.871, 7.097], [9.02, 5.738, 6.143], [3.472, 5.754, 7.118], [9.921, 7.7, 8.082], [3.146, 2.776, 3.608], [4.975, 3.225, 8.859], [6.864, 9.07, 4.455], [3.844, 0.336, 8.503], [5.38, 8.388, 9.232], [10.079, 3.697, 8.137], [0.837, 0.713, 4.89], [6.739, 0.403, 2.149], [2.131, 7.481, 8.9], [2.816, 5.399, 4.459], [8.96, 1.401, 8.441], [7.658, 3.212, 2.596], [4.454, 0.033, 0.713], [5.262, 2.544, 1.407], [7.95, 6.781, 9.661], [6.076, 1.557, 4.607], [5.166, 4.187, 5.58], [5.547, 6.78, 5.342], [9.41, 2.847, 5.716], [6.784, 1.388, 9.935], [1.377, 7.194, 6.047], [1.894, 4.703, 9.115], [8.776, 0.913, 3.711], [9.733, 8.587, 5.338], [1.209, 9.77, 7.39], [4.888, 4.548, 2.826], [4.441, 1.776, 6.433], [5.863, 5.748, 8.178], [3.86, 5.632, 10.146], [5.793, 8.165, 1.783], [10.342, 6.633, 3.371], [9.82, 2.506, 0.51], [6.331, 4.997, 0.567], [7.866, 3.823, 9.401], [9.155, 5.154, 1.309], [1.94, 0.675, 2.284], [0.021, 7.747, 0.534], [1.667, 6.035, 1.169], [4.984, 9.41, 6.363], [7.024, 2.566, 7.111], [2.516, 3.307, 1.208], [2.189, 2.132, 8.101], [8.801, 0.215, 6.148], [8.492, 9.443, 9.916]], "O": [[8.509, 8.875, 2.813], [1.661, 8.757, 3.822], [3.62, 10.387, 4.329], [6.652, 10.342, 7.958], [1.212, 4.424, 6.485], [1.694, 0.171, 10.063]], "Si": [[10.011, 1.919, 4.393], [5.121, 5.66, 6.537], [1.341, 3.589, 8.035], [2.771, 10.27, 0.92], [7.238, 1.576, 3.302], [9.268, 2.826, 9.359], [7.939, 5.235, 10.383], [6.15, 8.265, 5.799], [6.638, 7.242, 8.603], [9.207, 7.982, 9.668], [1.756, 2.474, 2.554], [2.237, 5.728, 5.94], [5.806, 2.666, 5.921], [0.58, 7.654, 4.504], [6.208, 3.904, 1.861], [9.332, 3.423, 1.82], [8.52, 1.764, 6.81], [0.021, 6.363, 1.727], [5.795, 1.047, 0.873], [5.243, 4.853, 9.557], [3.954, 3.212, 2.156], [3.966, 4.225, 4.305], [1.733, 7.531, 0.228], [2.957, 5.991, 8.693], [4.803, 8.704, 0.509], [7.796, 0.264, 9.092], [8.487, 9.71, 4.532], [4.786, 0.46, 5.382], [3.947, 2.022, 8.03], [6.663, 2.735, 8.825], [9.791, 4.332, 6.551], [2.055, 10.361, 3.893], [5.154, 9.706, 8.064], [0.043, 10.12, 6.142], [1.127, 8.01, 7.607], [8.917, 7.306, 6.759], [2.118, 0.414, 8.473], [2.406, 4.757, 0.339], [6.86, 9.13, 2.636]], "Sr": [[7.836, 6.033, 3.875], [3.85, 7.174, 3.139], [9.797, 0.035, 1.332]]}}, "structure_relaxed_by_dft": {"cubic_cell_side_angstrom": 10.382, "positions_angstrom": {"N": [[0.167, 2.92, 3.061], [2.972, 8.506, 0.926], [7.307, 7.872, 7.087], [9.003, 5.74, 6.128], [3.472, 5.737, 7.108], [9.907, 7.697, 8.078], [3.135, 2.778, 3.602], [4.969, 3.221, 8.845], [6.854, 9.062, 4.447], [3.835, 0.339, 8.489], [5.371, 8.377, 9.217], [10.056, 3.703, 8.126], [0.839, 0.707, 4.88], [6.736, 0.4, 2.142], [2.131, 7.472, 8.894], [2.81, 5.396, 4.452], [8.95, 1.397, 8.425], [7.654, 3.213, 2.598], [4.45, 0.033, 0.709], [5.26, 2.544, 1.405], [7.937, 6.775, 9.646], [6.067, 1.552, 4.6], [5.18, 4.19, 5.558], [5.543, 6.774, 5.33], [9.398, 2.848, 5.705], [6.784, 1.389, 9.929], [1.372, 7.186, 6.046], [1.89, 4.696, 9.105], [8.769, 0.918, 3.704], [9.717, 8.571, 5.334], [1.206, 9.758, 7.382], [4.876, 4.549, 2.82], [4.437, 1.779, 6.425], [5.856, 5.744, 8.161], [3.857, 5.623, 10.136], [5.786, 8.148, 1.778], [10.318, 6.604, 3.377], [9.827, 2.504, 0.512], [6.328, 4.996, 0.567], [7.86, 3.811, 9.4], [9.149, 5.146, 1.301], [1.936, 0.666, 2.279], [0.017, 7.735, 0.538], [1.663, 6.019, 1.172], [4.971, 9.396, 6.358], [7.021, 2.576, 7.096], [2.515, 3.285, 1.193], [2.177, 2.132, 8.086], [8.791, 0.213, 6.134], [8.476, 9.434, 9.912]], "O": [[8.509, 8.871, 2.816], [1.654, 8.735, 3.814], [3.622, 10.36, 4.316], [6.638, 10.336, 7.952], [1.206, 4.43, 6.475], [1.688, 0.158, 10.05]], "Si": [[10.002, 1.922, 4.386], [5.119, 5.655, 6.526], [1.33, 3.592, 8.027], [2.77, 10.25, 0.922], [7.23, 1.575, 3.295], [9.262, 2.818, 9.35], [7.933, 5.229, 10.366], [6.14, 8.261, 5.791], [6.628, 7.239, 8.588], [9.192, 7.973, 9.66], [1.752, 2.468, 2.544], [2.235, 5.721, 5.932], [5.799, 2.665, 5.911], [0.576, 7.63, 4.507], [6.2, 3.904, 1.858], [9.326, 3.419, 1.819], [8.507, 1.763, 6.796], [0.02, 6.351, 1.729], [5.791, 1.048, 0.872], [5.241, 4.853, 9.545], [3.949, 3.207, 2.151], [3.957, 4.218, 4.297], [1.728, 7.518, 0.232], [2.953, 5.984, 8.681], [4.797, 8.691, 0.505], [7.788, 0.265, 9.08], [8.481, 9.698, 4.522], [4.782, 0.458, 5.377], [3.938, 2.024, 8.023], [6.658, 2.73, 8.81], [9.771, 4.329, 6.542], [2.051, 10.343, 3.884], [5.141, 9.695, 8.056], [0.045, 10.107, 6.134], [1.128, 8.0, 7.602], [8.903, 7.306, 6.756], [2.113, 0.415, 8.46], [2.406, 4.744, 0.342], [6.851, 9.114, 2.633]], "Sr": [[7.805, 6.0, 3.879], [3.846, 7.166, 3.139], [9.786, 0.027, 1.334]]}}, "run_times": ["melt and quench on the learned potential PET-MAD-S 1.6 (with VASP's single points, to correct its pressure), 6 runs (98 to 100 atoms): 5,324 to 6,811 s each on 4 vCPUs (AMD EPYC, Intel Xeon).", "r²SCAN+rVV10 relaxation in VASP, 6 runs (98 to 100 atoms): 162 to 477 s each on 16 vCPUs (AMD EPYC, Intel Xeon).", "r²SCAN response to a field in VASP, 4 runs (98 to 100 atoms): 480 to 808 s each on 16 vCPUs (AMD EPYC, Intel Xeon).", "r²SCAN+rVV10 force constants in VASP, 4 runs (98 to 100 atoms): 355 to 902 s each on 16 vCPUs (AMD EPYC, Intel Xeon).", "r²SCAN+rVV10 elastic constants in VASP, 6 runs (98 to 100 atoms): 506 to 709 s each on 16 vCPUs (AMD EPYC, Intel Xeon).", "HSE06 levels in VASP, 4 runs (98 to 100 atoms): 111 to 177 s each on 16 vCPUs (AMD EPYC, Intel Xeon).", "r²SCAN optical spectrum in VASP, 4 runs (98 to 100 atoms): 295 to 484 s each on 16 vCPUs (AMD EPYC, Intel Xeon)."]}